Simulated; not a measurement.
{"material": "amorphous Ta₀.₇In₀.₃O₂.₂ on GaN", "family": "amorphous insulators on GaN and silicon carbide", "design": {"channel": "GaN", "host": "Ta", "guest": "In", "share": 0.3, "nitrogen": 0}, "what": "one periodic stack of amorphous Ta₀.₇In₀.₃O₂.₂ and GaN(0001), with two interfaces", "formula": "Ga120In10Ta24H18N120O84", "method": "Quenched from the melt with the learned potential PET-MAD, and partly relaxed in r²SCAN with the channel's inner planes held. The barriers use this stack's line-up, HSE06 edges for the channel, and dielectric-dependent PBE0 edges for the vibrating glass. The channel is two mirrored halves, whose backs are capped with hydrogen and face each other across a gap.", "check_against_measurements": {"summary": "Barriers for holes were compared with 18 photoemission values from three groups, mostly of simple oxides on GaN. A change of insulator within one group's values was 0.63 eV off, against 1.03 eV for predicting no change, but among the metal oxides alone it was hardly better than predicting no change. Barriers for electrons failed the same check (1.6 eV off, no better than no change), and oxynitrides, the interface's own dipole and the other properties are unchecked.", "properties": {"barrier for holes": {"bar": "missed, with an error in a change of 0.63 eV, where 0.5 was allowed and predicting no change gives 1.03", "least_change_taken_as_resolved": "0.65 eV"}}, "failed": {"barrier for electrons": "an error in a change of 1.63 eV, against a bar of 0.50 and 1.60 for predicting no change"}}, "known_limit": "Against 12 measured cases on GaN and SiC, ten of this method's conduction edges were within about 0.8 eV, as often high as low. MgO's was about 3 eV too low, and that of an oxide of Al and Ti 1.5 eV too high. So a change in the barrier for electrons between insulators was no better than predicting none.", "caveats": ["By our own rule, a cell is partly crystallised if its cations' strongest Bragg peak is over half a perfect crystal's. Glassy ones have 0.15 to 0.4 of it, and some lie between.", "The hybrid's gaps of these glasses can miss those of real films by about 2 eV either way. Silica's is 9.9 eV against a measured 8.9 (Afanas'ev and Stesmans, 2000), and MgO's barriers on GaN are 2.3 eV for holes and 0.1 for electrons, against a measured 1.2 and 2.8 (Supardan and colleagues, 2019)."], "against_photoemission": "This very pair wasn't compared. In the check's Ta₂O₅ on GaN, the insulator's conduction edge over the channel's valence edge is 0.78 eV above one group's measured value, and the barrier for holes is 0.44 eV above one group's measured value. This design may miss by another amount.", "quench_ps": 13.8, "partly_crystallised": false, "strongest_bragg_peak_of_the_cations": 0.268, "barriers_ev": {"electrons": 1.246, "holes": 1.012}, "r2scan_gap_at_one_k_point_ev": 2.287, "largest_force_left_ev_angstrom": 0.043, "structure_from_learned_potential": {"lattice_angstrom": [[9.567, 5.524, 0.0], [-9.567, 5.524, 0.0], [0.0, 0.0, 46.686]], "sites_fractional": [["Ga", 0.0001, 0.5013, 0.6001], ["Ga", 0.1613, 0.8339, 0.6018], ["Ga", 0.0001, 0.0029, 0.5988], ["Ga", 0.1668, 0.3321, 0.6007], ["Ga", 0.3308, 0.6688, 0.602], ["Ga", 0.3287, 0.1658, 0.5991], ["Ga", 0.5025, 0.5008, 0.6014], ["Ga", 0.6638, 0.8324, 0.6014], ["Ga", 0.4941, 0.9989, 0.6026], ["Ga", 0.6651, 0.3347, 0.5948], ["Ga", 0.8343, 0.6768, 0.6036], ["Ga", 0.833, 0.1689, 0.6001], ["N", 0.1641, 0.6683, 0.5873], ["N", 0.3291, 0.9973, 0.5872], ["N", 0.164, 0.169, 0.5855], ["N", 0.3348, 0.5015, 0.5887], ["N", 0.4987, 0.8354, 0.5877], ["N", 0.5002, 0.3356, 0.586], ["N", 0.6674, 0.6684, 0.5871], ["N", 0.8297, 0.0004, 0.5876], ["N", 0.6631, 0.1661, 0.5874], ["N", 0.8326, 0.5056, 0.589], ["N", 0.9974, 0.8339, 0.5865], ["N", 0.0005, 0.3359, 0.5863], ["Ga", 0.1671, 0.6677, 0.5456], ["Ga", 0.3326, 0.9989, 0.5456], ["Ga", 0.1661, 0.1672, 0.5446], ["Ga", 0.3337, 0.5005, 0.5461], ["Ga", 0.4999, 0.8335, 0.546], ["Ga", 0.4988, 0.334, 0.5444], ["Ga", 0.6674, 0.6672, 0.5458], ["Ga", 0.8325, 0.9993, 0.5455], ["Ga", 0.6657, 0.1647, 0.5449], ["Ga", 0.8349, 0.5029, 0.5453], ["Ga", 0.9999, 0.8329, 0.5453], ["Ga", 0.0006, 0.3337, 0.5451], ["N", 0.0, 0.5, 0.5316], ["N", 0.1667, 0.8333, 0.5316], ["N", 0.0, 0.0, 0.5316], ["N", 0.1667, 0.3333, 0.5316], ["N", 0.3333, 0.6667, 0.5316], ["N", 0.3333, 0.1667, 0.5316], ["N", 0.5, 0.5, 0.5316], ["N", 0.6667, 0.8333, 0.5316], ["N", 0.5, 0.0, 0.5316], ["N", 0.6667, 0.3333, 0.5316], ["N", 0.8333, 0.6667, 0.5316], ["N", 0.8333, 0.1667, 0.5316], ["Ga", 0.0, 0.5, 0.4897], ["Ga", 0.1667, 0.8333, 0.4897], ["Ga", 0.0, 0.0, 0.4897], ["Ga", 0.1667, 0.3333, 0.4897], ["Ga", 0.3333, 0.6667, 0.4897], ["Ga", 0.3333, 0.1667, 0.4897], ["Ga", 0.5, 0.5, 0.4897], ["Ga", 0.6667, 0.8333, 0.4897], ["Ga", 0.5, 0.0, 0.4897], ["Ga", 0.6667, 0.3333, 0.4897], ["Ga", 0.8333, 0.6667, 0.4897], ["Ga", 0.8333, 0.1667, 0.4897], ["N", 0.1667, 0.6667, 0.476], ["N", 0.3333, 1.0, 0.476], ["N", 0.1667, 0.1667, 0.476], ["N", 0.3333, 0.5, 0.476], ["N", 0.5, 0.8333, 0.476], ["N", 0.5, 0.3333, 0.476], ["N", 0.6667, 0.6667, 0.476], ["N", 0.8333, 1.0, 0.476], ["N", 0.6667, 0.1667, 0.476], ["N", 0.8333, 0.5, 0.476], ["N", 0.0, 0.8333, 0.476], ["N", 1.0, 0.3333, 0.476], ["Ga", 0.1667, 0.6667, 0.4341], ["Ga", 0.3333, 1.0, 0.4341], ["Ga", 0.1667, 0.1667, 0.4341], ["Ga", 0.3333, 0.5, 0.4341], ["Ga", 0.5, 0.8333, 0.4341], ["Ga", 0.5, 0.3333, 0.4341], ["Ga", 0.6667, 0.6667, 0.4341], ["Ga", 0.8333, 1.0, 0.4341], ["Ga", 0.6667, 0.1667, 0.4341], ["Ga", 0.8333, 0.5, 0.4341], ["Ga", 0.0, 0.8333, 0.4341], ["Ga", 1.0, 0.3333, 0.4341], ["N", 0.0, 0.5, 0.4204], ["N", 0.1667, 0.8333, 0.4204], ["N", 0.0, 0.0, 0.4204], ["N", 0.1667, 0.3333, 0.4204], ["N", 0.3333, 0.6667, 0.4204], ["N", 0.3333, 0.1667, 0.4204], ["N", 0.5, 0.5, 0.4204], ["N", 0.6667, 0.8333, 0.4204], ["N", 0.5, 0.0, 0.4204], ["N", 0.6667, 0.3333, 0.4204], ["N", 0.8333, 0.6667, 0.4204], ["N", 0.8333, 0.1667, 0.4204], ["Ga", 0.0, 0.5, 0.3785], ["Ga", 0.1667, 0.8333, 0.3785], ["Ga", 0.0, 0.0, 0.3785], ["Ga", 0.1667, 0.3333, 0.3785], ["Ga", 0.3333, 0.6667, 0.3785], ["Ga", 0.3333, 0.1667, 0.3785], ["Ga", 0.5, 0.5, 0.3785], ["Ga", 0.6667, 0.8333, 0.3785], ["Ga", 0.5, 0.0, 0.3785], ["Ga", 0.6667, 0.3333, 0.3785], ["Ga", 0.8333, 0.6667, 0.3785], ["Ga", 0.8333, 0.1667, 0.3785], ["N", 0.1667, 0.6667, 0.3648], ["N", 0.3333, 1.0, 0.3648], ["N", 0.1667, 0.1667, 0.3648], ["N", 0.3333, 0.5, 0.3648], ["N", 0.5, 0.8333, 0.3648], ["N", 0.5, 0.3333, 0.3648], ["N", 0.6667, 0.6667, 0.3648], ["N", 0.8333, 1.0, 0.3648], ["N", 0.6667, 0.1667, 0.3648], ["N", 0.8333, 0.5, 0.3648], ["N", 0.0, 0.8333, 0.3648], ["N", 1.0, 0.3333, 0.3648], ["H", 0.3333, 1.0, 0.3429], ["H", 0.1667, 0.1667, 0.3429], ["H", 0.3333, 0.5, 0.3429], ["H", 0.5, 0.8333, 0.3429], ["H", 0.6667, 0.6667, 0.3429], ["H", 0.6667, 0.1667, 0.3429], ["H", 0.8333, 0.5, 0.3429], ["H", 0.0, 0.8333, 0.3429], ["H", 1.0, 0.3333, 0.3429], ["Ga", 0.0028, 0.4992, 0.0013], ["Ga", 0.17, 0.8384, 0.9967], ["Ga", 0.0011, 0.0019, 0.9984], ["Ga", 0.1676, 0.3313, 0.0026], ["Ga", 0.3356, 0.6688, 0.9993], ["Ga", 0.3379, 0.1651, 0.001], ["Ga", 0.5024, 0.4991, 0.9997], ["Ga", 0.6709, 0.8366, 0.9995], ["Ga", 0.5021, 0.9984, 0.0018], ["Ga", 0.6691, 0.334, 0.0012], ["Ga", 0.8388, 0.6695, 0.0007], ["Ga", 0.8366, 0.1684, 0.001], ["N", 0.1696, 0.6726, 0.0126], ["N", 0.3336, 0.9977, 0.0142], ["N", 0.1689, 0.1641, 0.0136], ["N", 0.3375, 0.502, 0.0136], ["N", 0.5024, 0.8309, 0.0137], ["N", 0.5018, 0.334, 0.0144], ["N", 0.6691, 0.6673, 0.0128], ["N", 0.8368, 0.0009, 0.0144], ["N", 0.6682, 0.1673, 0.0139], ["N", 0.8377, 0.5024, 0.0142], ["N", 0.0044, 0.8366, 0.0124], ["N", 0.002, 0.3328, 0.0154], ["Ga", 0.1676, 0.6686, 0.0548], ["Ga", 0.3324, 0.999, 0.0556], ["Ga", 0.1665, 0.1655, 0.0555], ["Ga", 0.3346, 0.501, 0.0555], ["Ga", 0.5004, 0.8324, 0.0555], ["Ga", 0.5, 0.3335, 0.0558], ["Ga", 0.6669, 0.6669, 0.0551], ["Ga", 0.8342, 0.9999, 0.0555], ["Ga", 0.6671, 0.1668, 0.0558], ["Ga", 0.8342, 0.5006, 0.0558], ["Ga", 0.0016, 0.8344, 0.0548], ["Ga", 0.9999, 0.333, 0.0564], ["N", 0.0, 0.5, 0.0693], ["N", 0.1667, 0.8333, 0.0693], ["N", 0.0, 0.0, 0.0693], ["N", 0.1667, 0.3333, 0.0693], ["N", 0.3333, 0.6667, 0.0693], ["N", 0.3333, 0.1667, 0.0693], ["N", 0.5, 0.5, 0.0693], ["N", 0.6667, 0.8333, 0.0693], ["N", 0.5, 0.0, 0.0693], ["N", 0.6667, 0.3333, 0.0693], ["N", 0.8333, 0.6667, 0.0693], ["N", 0.8333, 0.1667, 0.0693], ["Ga", 0.0, 0.5, 0.1113], ["Ga", 0.1667, 0.8333, 0.1113], ["Ga", 0.0, 0.0, 0.1113], ["Ga", 0.1667, 0.3333, 0.1113], ["Ga", 0.3333, 0.6667, 0.1113], ["Ga", 0.3333, 0.1667, 0.1113], ["Ga", 0.5, 0.5, 0.1113], ["Ga", 0.6667, 0.8333, 0.1113], ["Ga", 0.5, 0.0, 0.1113], ["Ga", 0.6667, 0.3333, 0.1113], ["Ga", 0.8333, 0.6667, 0.1113], ["Ga", 0.8333, 0.1667, 0.1113], ["N", 0.1667, 0.6667, 0.125], ["N", 0.3333, 1.0, 0.125], ["N", 0.1667, 0.1667, 0.125], ["N", 0.3333, 0.5, 0.125], ["N", 0.5, 0.8333, 0.125], ["N", 0.5, 0.3333, 0.125], ["N", 0.6667, 0.6667, 0.125], ["N", 0.8333, 1.0, 0.125], ["N", 0.6667, 0.1667, 0.125], ["N", 0.8333, 0.5, 0.125], ["N", 0.0, 0.8333, 0.125], ["N", 1.0, 0.3333, 0.125], ["Ga", 0.1667, 0.6667, 0.1669], ["Ga", 0.3333, 1.0, 0.1669], ["Ga", 0.1667, 0.1667, 0.1669], ["Ga", 0.3333, 0.5, 0.1669], ["Ga", 0.5, 0.8333, 0.1669], ["Ga", 0.5, 0.3333, 0.1669], ["Ga", 0.6667, 0.6667, 0.1669], ["Ga", 0.8333, 1.0, 0.1669], ["Ga", 0.6667, 0.1667, 0.1669], ["Ga", 0.8333, 0.5, 0.1669], ["Ga", 0.0, 0.8333, 0.1669], ["Ga", 1.0, 0.3333, 0.1669], ["N", 0.0, 0.5, 0.1806], ["N", 0.1667, 0.8333, 0.1806], ["N", 0.0, 0.0, 0.1806], ["N", 0.1667, 0.3333, 0.1806], ["N", 0.3333, 0.6667, 0.1806], ["N", 0.3333, 0.1667, 0.1806], ["N", 0.5, 0.5, 0.1806], ["N", 0.6667, 0.8333, 0.1806], ["N", 0.5, 0.0, 0.1806], ["N", 0.6667, 0.3333, 0.1806], ["N", 0.8333, 0.6667, 0.1806], ["N", 0.8333, 0.1667, 0.1806], ["Ga", 0.0, 0.5, 0.2225], ["Ga", 0.1667, 0.8333, 0.2225], ["Ga", 0.0, 0.0, 0.2225], ["Ga", 0.1667, 0.3333, 0.2225], ["Ga", 0.3333, 0.6667, 0.2225], ["Ga", 0.3333, 0.1667, 0.2225], ["Ga", 0.5, 0.5, 0.2225], ["Ga", 0.6667, 0.8333, 0.2225], ["Ga", 0.5, 0.0, 0.2225], ["Ga", 0.6667, 0.3333, 0.2225], ["Ga", 0.8333, 0.6667, 0.2225], ["Ga", 0.8333, 0.1667, 0.2225], ["N", 0.1667, 0.6667, 0.2362], ["N", 0.3333, 1.0, 0.2362], ["N", 0.1667, 0.1667, 0.2362], ["N", 0.3333, 0.5, 0.2362], ["N", 0.5, 0.8333, 0.2362], ["N", 0.5, 0.3333, 0.2362], ["N", 0.6667, 0.6667, 0.2362], ["N", 0.8333, 1.0, 0.2362], ["N", 0.6667, 0.1667, 0.2362], ["N", 0.8333, 0.5, 0.2362], ["N", 0.0, 0.8333, 0.2362], ["N", 1.0, 0.3333, 0.2362], ["H", 0.3333, 1.0, 0.2581], ["H", 0.1667, 0.1667, 0.2581], ["H", 0.3333, 0.5, 0.2581], ["H", 0.5, 0.8333, 0.2581], ["H", 0.6667, 0.6667, 0.2581], ["H", 0.6667, 0.1667, 0.2581], ["H", 0.8333, 0.5, 0.2581], ["H", 0.0, 0.8333, 0.2581], ["H", 1.0, 0.3333, 0.2581], ["Ta", 0.3745, 0.0049, 0.936], ["Ta", 0.6793, 0.1649, 0.6956], ["O", 0.0589, 0.3218, 0.8545], ["Ta", 0.7924, 0.1176, 0.764], ["O", 0.1152, 0.4798, 0.6894], ["O", 0.7846, 0.2601, 0.8792], ["O", 0.3217, 0.7677, 0.6978], ["O", 0.9791, 0.7424, 0.8894], ["O", 0.915, 0.2997, 0.7714], ["O", 0.2456, 0.0845, 0.7397], ["O", 0.512, 0.6693, 0.6866], ["O", 0.4194, 0.8787, 0.8382], ["O", 0.9797, 0.8705, 0.8005], ["O", 0.0095, 0.7171, 0.6913], ["O", 0.2849, 0.2824, 0.8579], ["O", 0.7357, 0.9354, 0.7387], ["In", 0.3734, 0.7616, 0.875], ["O", 0.8484, 0.1995, 0.6385], ["O", 0.392, 0.4578, 0.8047], ["O", 0.1657, 0.5033, 0.808], ["In", 0.4617, 0.523, 0.886], ["O", 0.6884, 0.5746, 0.7897], ["O", 0.6684, 0.4367, 0.8594], ["O", 0.4797, 0.1608, 0.8613], ["Ta", 0.6943, 0.5153, 0.9417], ["O", 0.389, 0.2692, 0.6932], ["O", 0.8793, 0.4554, 0.7214], ["O", 0.3164, 0.6452, 0.9595], ["O", 0.6626, 0.6052, 0.907], ["O", 0.9275, 0.0048, 0.8545], ["Ta", 0.3095, 0.1451, 0.8726], ["O", 0.6855, 0.995, 0.6849], ["Ta", 0.7372, 0.8955, 0.8771], ["O", 0.1201, 0.8137, 0.6409], ["O", 0.1918, 0.5598, 0.7485], ["In", 0.4892, 0.8378, 0.6653], ["O", 0.5192, 0.4842, 0.9592], ["O", 0.4824, 0.0565, 0.7002], ["O", 0.3549, 0.1593, 0.9617], ["O", 0.5525, 0.5156, 0.6396], ["O", 0.4055, 0.7237, 0.7912], ["In", 0.3419, 0.5833, 0.7159], ["O", 0.9083, 0.6516, 0.8363], ["O", 0.1798, 0.873, 0.956], ["O", 0.8425, 0.1595, 0.9623], ["O", 0.545, 0.7503, 0.8874], ["O", 0.0439, 0.0741, 0.6917], ["O", 0.7178, 0.0083, 0.9062], ["In", 0.3305, 0.2986, 0.9373], ["O", 0.2075, 0.983, 0.6851], ["Ta", 0.7915, 0.6148, 0.8753], ["O", 0.733, 0.7286, 0.8589], ["O", 0.6648, 0.2845, 0.6708], ["O", 0.3293, 0.1946, 0.6361], ["O", 0.769, 0.4595, 0.9092], ["Ta", 0.1006, 0.7752, 0.8485], ["O", 0.1833, 0.3356, 0.963], ["O", 0.1441, 0.3271, 0.6404], ["Ta", 0.5317, 0.6113, 0.7855], ["Ta", 0.2261, 0.4041, 0.8286], ["Ta", 0.8872, 0.6767, 0.7897], ["O", 0.8409, 0.6695, 0.9597], ["O", 0.319, 0.6859, 0.6406], ["Ta", 0.0238, 0.8942, 0.6667], ["O", 0.0015, 0.4929, 0.6403], ["O", 0.9895, 0.1928, 0.9131], ["O", 0.0296, 0.4779, 0.9636], ["O", 0.1369, 0.2097, 0.811], ["O", 0.1803, 0.9775, 0.8534], ["O", 0.6797, 0.9649, 0.8463], ["O", 0.2249, 0.3567, 0.7227], ["O", 0.4637, 0.3315, 0.8998], ["O", 0.8957, 0.2245, 0.6932], ["O", 0.8683, 0.9009, 0.909], ["Ta", 0.9719, 0.3098, 0.8884], ["O", 0.1726, 0.7733, 0.8134], ["Ta", 0.8273, 0.015, 0.9389], ["O", 0.9903, 0.594, 0.7813], ["O", 0.8387, 0.7152, 0.6431], ["Ta", 0.8579, 0.6042, 0.715], ["In", 0.4319, 0.1481, 0.6642], ["O", 0.4912, 0.6063, 0.7478], ["Ta", 0.9857, 0.0336, 0.817], ["O", 0.4735, 0.9731, 0.9633], ["In", 0.0268, 0.3731, 0.7317], ["Ta", 0.1763, 0.4854, 0.9424], ["Ta", 0.2086, 0.6718, 0.7813], ["In", 0.1561, 0.6723, 0.6668], ["O", 0.3481, 0.8821, 0.9072], ["O", 0.0167, 0.9996, 0.6375], ["O", 0.6419, 0.8054, 0.6406], ["Ta", 0.8463, 0.01, 0.7066], ["O", 0.6945, 0.866, 0.9607], ["O", 0.5386, 0.1608, 0.9181], ["O", 0.8519, 0.0447, 0.7967], ["O", 0.9563, 0.145, 0.7375], ["O", 0.4865, 0.0031, 0.6418], ["O", 0.3404, 0.5509, 0.8557], ["In", 0.0325, 0.8821, 0.927], ["Ta", 0.2248, 0.1904, 0.7118], ["O", 0.6958, 0.5575, 0.6945], ["O", 0.6419, 0.7809, 0.8058], ["Ta", 0.5555, 0.8943, 0.8133], ["O", 0.6154, 0.0394, 0.787], ["O", 0.0748, 0.4793, 0.9074], ["Ta", 0.6291, 0.2842, 0.8872], ["O", 0.2616, 0.8271, 0.7587], ["O", 0.8763, 0.707, 0.7488], ["O", 0.6862, 0.3691, 0.9628], ["O", 0.7034, 0.1781, 0.7353], ["O", 0.1644, 0.6773, 0.8676], ["In", 0.2941, 0.9323, 0.7216], ["O", 0.8383, 0.8417, 0.6887], ["Ta", 0.6554, 0.6592, 0.6647], ["O", 0.235, 0.0726, 0.9109], ["O", 0.3013, 0.4485, 0.9161], ["O", 0.9888, 0.0007, 0.9584], ["Ta", 0.0039, 0.3377, 0.6589]]}, "structure_after_r2scan": {"lattice_angstrom": [[9.567, 5.524, 0.0], [-9.567, 5.524, 0.0], [0.0, 0.0, 46.686]], "sites_fractional": [["Ga", 0.001, 0.5009, 0.6005], ["Ga", 0.1612, 0.8335, 0.6021], ["Ga", 0.0009, 0.0022, 0.5992], ["Ga", 0.1679, 0.3325, 0.6007], ["Ga", 0.3318, 0.67, 0.6025], ["Ga", 0.3288, 0.165, 0.5992], ["Ga", 0.5019, 0.5008, 0.601], ["Ga", 0.6641, 0.8328, 0.6014], ["Ga", 0.4934, 0.9979, 0.6023], ["Ga", 0.6656, 0.3342, 0.596], ["Ga", 0.8339, 0.676, 0.6035], ["Ga", 0.8345, 0.1692, 0.6007], ["N", 0.1647, 0.6683, 0.5875], ["N", 0.3287, 0.9965, 0.587], ["N", 0.1641, 0.1686, 0.5856], ["N", 0.3348, 0.5024, 0.5886], ["N", 0.4992, 0.8351, 0.5876], ["N", 0.5007, 0.3352, 0.5863], ["N", 0.6676, 0.6687, 0.5871], ["N", 0.831, 0.0007, 0.5878], ["N", 0.6646, 0.1663, 0.5879], ["N", 0.8332, 0.5049, 0.5893], ["N", 0.9976, 0.8334, 0.5865], ["N", 0.0013, 0.3357, 0.5864], ["Ga", 0.1672, 0.6678, 0.5459], ["Ga", 0.3323, 0.9986, 0.5456], ["Ga", 0.166, 0.1671, 0.5447], ["Ga", 0.3335, 0.5008, 0.5461], ["Ga", 0.4998, 0.8334, 0.546], ["Ga", 0.4991, 0.3339, 0.5446], ["Ga", 0.6674, 0.6674, 0.5457], ["Ga", 0.8327, 0.9995, 0.5457], ["Ga", 0.666, 0.165, 0.5453], ["Ga", 0.8347, 0.5027, 0.5456], ["Ga", 1.0, 0.833, 0.5454], ["Ga", 0.0007, 0.3337, 0.5452], ["N", 0.0, 0.5, 0.5316], ["N", 0.1667, 0.8333, 0.5316], ["N", 0.0, 0.0, 0.5316], ["N", 0.1667, 0.3333, 0.5316], ["N", 0.3333, 0.6667, 0.5316], ["N", 0.3333, 0.1667, 0.5316], ["N", 0.5, 0.5, 0.5316], ["N", 0.6667, 0.8333, 0.5316], ["N", 0.5, 0.0, 0.5316], ["N", 0.6667, 0.3333, 0.5316], ["N", 0.8333, 0.6667, 0.5316], ["N", 0.8333, 0.1667, 0.5316], ["Ga", 0.0, 0.5, 0.4897], ["Ga", 0.1667, 0.8333, 0.4897], ["Ga", 0.0, 0.0, 0.4897], ["Ga", 0.1667, 0.3333, 0.4897], ["Ga", 0.3333, 0.6667, 0.4897], ["Ga", 0.3333, 0.1667, 0.4897], ["Ga", 0.5, 0.5, 0.4897], ["Ga", 0.6667, 0.8333, 0.4897], ["Ga", 0.5, 0.0, 0.4897], ["Ga", 0.6667, 0.3333, 0.4897], ["Ga", 0.8333, 0.6667, 0.4897], ["Ga", 0.8333, 0.1667, 0.4897], ["N", 0.1667, 0.6667, 0.476], ["N", 0.3333, 1.0, 0.476], ["N", 0.1667, 0.1667, 0.476], ["N", 0.3333, 0.5, 0.476], ["N", 0.5, 0.8333, 0.476], ["N", 0.5, 0.3333, 0.476], ["N", 0.6667, 0.6667, 0.476], ["N", 0.8333, 1.0, 0.476], ["N", 0.6667, 0.1667, 0.476], ["N", 0.8333, 0.5, 0.476], ["N", 0.0, 0.8333, 0.476], ["N", 1.0, 0.3333, 0.476], ["Ga", 0.1667, 0.6667, 0.4341], ["Ga", 0.3333, 1.0, 0.4341], ["Ga", 0.1667, 0.1667, 0.4341], ["Ga", 0.3333, 0.5, 0.4341], ["Ga", 0.5, 0.8333, 0.4341], ["Ga", 0.5, 0.3333, 0.4341], ["Ga", 0.6667, 0.6667, 0.4341], ["Ga", 0.8333, 1.0, 0.4341], ["Ga", 0.6667, 0.1667, 0.4341], ["Ga", 0.8333, 0.5, 0.4341], ["Ga", 0.0, 0.8333, 0.4341], ["Ga", 1.0, 0.3333, 0.4341], ["N", 0.0, 0.5, 0.4204], ["N", 0.1667, 0.8333, 0.4204], ["N", 0.0, 0.0, 0.4204], ["N", 0.1667, 0.3333, 0.4204], ["N", 0.3333, 0.6667, 0.4204], ["N", 0.3333, 0.1667, 0.4204], ["N", 0.5, 0.5, 0.4204], ["N", 0.6667, 0.8333, 0.4204], ["N", 0.5, 0.0, 0.4204], ["N", 0.6667, 0.3333, 0.4204], ["N", 0.8333, 0.6667, 0.4204], ["N", 0.8333, 0.1667, 0.4204], ["Ga", 0.0, 0.5, 0.3785], ["Ga", 0.1667, 0.8333, 0.3785], ["Ga", 0.0, 0.0, 0.3785], ["Ga", 0.1667, 0.3333, 0.3785], ["Ga", 0.3333, 0.6667, 0.3785], ["Ga", 0.3333, 0.1667, 0.3785], ["Ga", 0.5, 0.5, 0.3785], ["Ga", 0.6667, 0.8333, 0.3785], ["Ga", 0.5, 0.0, 0.3785], ["Ga", 0.6667, 0.3333, 0.3785], ["Ga", 0.8333, 0.6667, 0.3785], ["Ga", 0.8333, 0.1667, 0.3785], ["N", 0.1667, 0.6667, 0.3648], ["N", 0.3333, 1.0, 0.3648], ["N", 0.1667, 0.1667, 0.3648], ["N", 0.3333, 0.5, 0.3648], ["N", 0.5, 0.8333, 0.3648], ["N", 0.5, 0.3333, 0.3648], ["N", 0.6667, 0.6667, 0.3648], ["N", 0.8333, 1.0, 0.3648], ["N", 0.6667, 0.1667, 0.3648], ["N", 0.8333, 0.5, 0.3648], ["N", 0.0, 0.8333, 0.3648], ["N", 1.0, 0.3333, 0.3648], ["H", 0.3333, 1.0, 0.3429], ["H", 0.1667, 0.1667, 0.3429], ["H", 0.3333, 0.5, 0.3429], ["H", 0.5, 0.8333, 0.3429], ["H", 0.6667, 0.6667, 0.3429], ["H", 0.6667, 0.1667, 0.3429], ["H", 0.8333, 0.5, 0.3429], ["H", 0.0, 0.8333, 0.3429], ["H", 1.0, 0.3333, 0.3429], ["Ga", 0.0015, 0.4968, 0.0013], ["Ga", 0.1676, 0.8359, 0.9971], ["Ga", 0.999, 0.9999, 0.9983], ["Ga", 0.1658, 0.3293, 0.0027], ["Ga", 0.3335, 0.6663, 0.999], ["Ga", 0.3362, 0.1626, 0.0009], ["Ga", 0.5003, 0.4964, 0.9997], ["Ga", 0.669, 0.8344, 0.9997], ["Ga", 0.4998, 0.996, 0.0016], ["Ga", 0.6676, 0.3321, 0.0011], ["Ga", 0.8371, 0.6673, 0.0004], ["Ga", 0.8348, 0.1663, 0.001], ["N", 0.1681, 0.6703, 0.0126], ["N", 0.332, 0.9955, 0.0143], ["N", 0.1675, 0.1621, 0.0136], ["N", 0.336, 0.5003, 0.0135], ["N", 0.5004, 0.8287, 0.0137], ["N", 0.5003, 0.3316, 0.0144], ["N", 0.6677, 0.6649, 0.0127], ["N", 0.8353, 0.999, 0.0145], ["N", 0.6663, 0.165, 0.0138], ["N", 0.8364, 0.5007, 0.014], ["N", 0.0021, 0.8345, 0.0125], ["N", 0.0004, 0.3306, 0.0154], ["Ga", 0.1674, 0.6683, 0.0548], ["Ga", 0.3324, 0.9988, 0.0556], ["Ga", 0.1663, 0.1652, 0.0555], ["Ga", 0.3344, 0.5008, 0.0555], ["Ga", 0.5, 0.8322, 0.0554], ["Ga", 0.4998, 0.3332, 0.0558], ["Ga", 0.6667, 0.6666, 0.0551], ["Ga", 0.834, 0.9998, 0.0556], ["Ga", 0.6667, 0.1665, 0.0557], ["Ga", 0.834, 0.5004, 0.0557], ["Ga", 0.001, 0.8341, 0.0549], ["Ga", 0.9997, 0.3328, 0.0564], ["N", 0.0, 0.5, 0.0693], ["N", 0.1667, 0.8333, 0.0693], ["N", 0.0, 0.0, 0.0693], ["N", 0.1667, 0.3333, 0.0693], ["N", 0.3333, 0.6667, 0.0693], ["N", 0.3333, 0.1667, 0.0693], ["N", 0.5, 0.5, 0.0693], ["N", 0.6667, 0.8333, 0.0693], ["N", 0.5, 0.0, 0.0693], ["N", 0.6667, 0.3333, 0.0693], ["N", 0.8333, 0.6667, 0.0693], ["N", 0.8333, 0.1667, 0.0693], ["Ga", 0.0, 0.5, 0.1113], ["Ga", 0.1667, 0.8333, 0.1113], ["Ga", 0.0, 0.0, 0.1113], ["Ga", 0.1667, 0.3333, 0.1113], ["Ga", 0.3333, 0.6667, 0.1113], ["Ga", 0.3333, 0.1667, 0.1113], ["Ga", 0.5, 0.5, 0.1113], ["Ga", 0.6667, 0.8333, 0.1113], ["Ga", 0.5, 0.0, 0.1113], ["Ga", 0.6667, 0.3333, 0.1113], ["Ga", 0.8333, 0.6667, 0.1113], ["Ga", 0.8333, 0.1667, 0.1113], ["N", 0.1667, 0.6667, 0.125], ["N", 0.3333, 1.0, 0.125], ["N", 0.1667, 0.1667, 0.125], ["N", 0.3333, 0.5, 0.125], ["N", 0.5, 0.8333, 0.125], ["N", 0.5, 0.3333, 0.125], ["N", 0.6667, 0.6667, 0.125], ["N", 0.8333, 1.0, 0.125], ["N", 0.6667, 0.1667, 0.125], ["N", 0.8333, 0.5, 0.125], ["N", 0.0, 0.8333, 0.125], ["N", 1.0, 0.3333, 0.125], ["Ga", 0.1667, 0.6667, 0.1669], ["Ga", 0.3333, 1.0, 0.1669], ["Ga", 0.1667, 0.1667, 0.1669], ["Ga", 0.3333, 0.5, 0.1669], ["Ga", 0.5, 0.8333, 0.1669], ["Ga", 0.5, 0.3333, 0.1669], ["Ga", 0.6667, 0.6667, 0.1669], ["Ga", 0.8333, 1.0, 0.1669], ["Ga", 0.6667, 0.1667, 0.1669], ["Ga", 0.8333, 0.5, 0.1669], ["Ga", 0.0, 0.8333, 0.1669], ["Ga", 1.0, 0.3333, 0.1669], ["N", 0.0, 0.5, 0.1806], ["N", 0.1667, 0.8333, 0.1806], ["N", 0.0, 0.0, 0.1806], ["N", 0.1667, 0.3333, 0.1806], ["N", 0.3333, 0.6667, 0.1806], ["N", 0.3333, 0.1667, 0.1806], ["N", 0.5, 0.5, 0.1806], ["N", 0.6667, 0.8333, 0.1806], ["N", 0.5, 0.0, 0.1806], ["N", 0.6667, 0.3333, 0.1806], ["N", 0.8333, 0.6667, 0.1806], ["N", 0.8333, 0.1667, 0.1806], ["Ga", 0.0, 0.5, 0.2225], ["Ga", 0.1667, 0.8333, 0.2225], ["Ga", 0.0, 0.0, 0.2225], ["Ga", 0.1667, 0.3333, 0.2225], ["Ga", 0.3333, 0.6667, 0.2225], ["Ga", 0.3333, 0.1667, 0.2225], ["Ga", 0.5, 0.5, 0.2225], ["Ga", 0.6667, 0.8333, 0.2225], ["Ga", 0.5, 0.0, 0.2225], ["Ga", 0.6667, 0.3333, 0.2225], ["Ga", 0.8333, 0.6667, 0.2225], ["Ga", 0.8333, 0.1667, 0.2225], ["N", 0.1667, 0.6667, 0.2362], ["N", 0.3333, 1.0, 0.2362], ["N", 0.1667, 0.1667, 0.2362], ["N", 0.3333, 0.5, 0.2362], ["N", 0.5, 0.8333, 0.2362], ["N", 0.5, 0.3333, 0.2362], ["N", 0.6667, 0.6667, 0.2362], ["N", 0.8333, 1.0, 0.2362], ["N", 0.6667, 0.1667, 0.2362], ["N", 0.8333, 0.5, 0.2362], ["N", 0.0, 0.8333, 0.2362], ["N", 1.0, 0.3333, 0.2362], ["H", 0.3333, 1.0, 0.2581], ["H", 0.1667, 0.1667, 0.2581], ["H", 0.3333, 0.5, 0.2581], ["H", 0.5, 0.8333, 0.2581], ["H", 0.6667, 0.6667, 0.2581], ["H", 0.6667, 0.1667, 0.2581], ["H", 0.8333, 0.5, 0.2581], ["H", 0.0, 0.8333, 0.2581], ["H", 1.0, 0.3333, 0.2581], ["Ta", 0.3632, 0.9936, 0.9361], ["Ta", 0.6966, 0.1939, 0.6978], ["O", 0.0483, 0.3129, 0.8546], ["Ta", 0.7792, 0.0946, 0.7647], ["O", 0.1238, 0.4838, 0.6899], ["O", 0.7739, 0.2509, 0.8794], ["O", 0.3256, 0.7742, 0.6984], ["O", 0.9673, 0.731, 0.8889], ["O", 0.9075, 0.2788, 0.7709], ["O", 0.2521, 0.0833, 0.7404], ["O", 0.5105, 0.6735, 0.6868], ["O", 0.4009, 0.8652, 0.8389], ["O", 0.9665, 0.8529, 0.7995], ["O", 0.9916, 0.696, 0.6901], ["O", 0.2723, 0.2684, 0.8574], ["O", 0.7245, 0.9214, 0.7383], ["In", 0.3582, 0.7465, 0.8756], ["O", 0.8594, 0.2015, 0.6391], ["O", 0.3802, 0.4425, 0.8043], ["O", 0.155, 0.4895, 0.8071], ["In", 0.4524, 0.5132, 0.8859], ["O", 0.6792, 0.5608, 0.7892], ["O", 0.6568, 0.4238, 0.8589], ["O", 0.4669, 0.149, 0.861], ["Ta", 0.6875, 0.509, 0.9419], ["O", 0.3819, 0.2629, 0.6926], ["O", 0.8247, 0.4038, 0.7148], ["O", 0.3094, 0.6387, 0.9594], ["O", 0.6514, 0.5935, 0.9074], ["O", 0.9106, 0.9868, 0.8545], ["Ta", 0.2966, 0.1323, 0.8725], ["O", 0.6891, 0.0126, 0.6858], ["Ta", 0.7232, 0.8811, 0.8777], ["O", 0.1165, 0.8098, 0.641], ["O", 0.18, 0.5482, 0.7478], ["In", 0.4942, 0.848, 0.6664], ["O", 0.513, 0.4766, 0.9594], ["O", 0.4924, 0.0753, 0.7009], ["O", 0.3481, 0.1515, 0.9616], ["O", 0.544, 0.517, 0.6395], ["O", 0.3885, 0.7154, 0.7908], ["In", 0.336, 0.5801, 0.7155], ["O", 0.8941, 0.6369, 0.8362], ["O", 0.1709, 0.8645, 0.9565], ["O", 0.8356, 0.1529, 0.9624], ["O", 0.5305, 0.7379, 0.8887], ["O", 0.0384, 0.0658, 0.6918], ["O", 0.7077, 0.9974, 0.9067], ["In", 0.3209, 0.2886, 0.9371], ["O", 0.1985, 0.971, 0.6868], ["Ta", 0.779, 0.6007, 0.8751], ["O", 0.715, 0.7119, 0.8596], ["O", 0.6622, 0.2789, 0.6671], ["O", 0.3232, 0.1842, 0.6363], ["O", 0.7563, 0.4485, 0.9088], ["Ta", 0.0869, 0.7629, 0.8483], ["O", 0.1771, 0.3295, 0.9632], ["O", 0.1523, 0.3306, 0.6404], ["Ta", 0.522, 0.595, 0.7855], ["Ta", 0.2136, 0.3908, 0.8283], ["Ta", 0.8777, 0.6587, 0.7894], ["O", 0.8372, 0.6646, 0.9592], ["O", 0.3236, 0.6915, 0.641], ["Ta", 0.019, 0.8878, 0.6672], ["O", 0.0073, 0.4918, 0.6406], ["O", 0.9804, 0.1853, 0.913], ["O", 0.0229, 0.4708, 0.9635], ["O", 0.1222, 0.1951, 0.8114], ["O", 0.1661, 0.9664, 0.8524], ["O", 0.6618, 0.9467, 0.8473], ["O", 0.2219, 0.3468, 0.723], ["O", 0.4516, 0.3197, 0.8994], ["O", 0.9045, 0.2281, 0.6949], ["O", 0.8584, 0.8903, 0.9095], ["Ta", 0.9621, 0.3021, 0.8885], ["O", 0.1516, 0.7574, 0.8124], ["Ta", 0.8203, 0.0081, 0.9391], ["O", 0.9743, 0.5688, 0.781], ["O", 0.832, 0.7101, 0.6429], ["Ta", 0.8398, 0.5781, 0.7132], ["In", 0.4354, 0.1476, 0.6639], ["O", 0.4808, 0.5986, 0.7481], ["Ta", 0.9762, 0.0156, 0.8176], ["O", 0.4646, 0.9646, 0.9633], ["In", 0.0328, 0.3494, 0.734], ["Ta", 0.1695, 0.4789, 0.9423], ["Ta", 0.1944, 0.6598, 0.7808], ["In", 0.1592, 0.6746, 0.6674], ["O", 0.332, 0.8684, 0.9074], ["O", 0.0146, 0.9935, 0.6379], ["O", 0.6438, 0.811, 0.6408], ["Ta", 0.8391, 0.0037, 0.7065], ["O", 0.688, 0.8586, 0.9609], ["O", 0.5257, 0.148, 0.9177], ["O", 0.8389, 0.0205, 0.7975], ["O", 0.9507, 0.1234, 0.7386], ["O", 0.4805, 0.9994, 0.6412], ["O", 0.33, 0.5379, 0.8553], ["In", 0.0208, 0.8693, 0.9274], ["Ta", 0.2212, 0.1792, 0.7121], ["O", 0.6846, 0.5549, 0.6942], ["O", 0.6189, 0.7585, 0.8076], ["Ta", 0.5367, 0.877, 0.8142], ["O", 0.6066, 0.0256, 0.7889], ["O", 0.0678, 0.4727, 0.9073], ["Ta", 0.6163, 0.2717, 0.8869], ["O", 0.2424, 0.8124, 0.7577], ["O", 0.864, 0.6767, 0.7476], ["O", 0.6808, 0.3621, 0.9625], ["O", 0.6872, 0.1501, 0.7375], ["O", 0.1504, 0.663, 0.8665], ["In", 0.3081, 0.9381, 0.7227], ["O", 0.8308, 0.8374, 0.6881], ["Ta", 0.65, 0.661, 0.6641], ["O", 0.2235, 0.0595, 0.911], ["O", 0.2917, 0.4385, 0.916], ["O", 0.9826, 0.9942, 0.9584], ["Ta", 0.0135, 0.3399, 0.6596]]}, "definitions": "The barrier for holes is the channel's valence edge less the insulator's, and that for electrons is the insulator's conduction edge less the channel's. By our own rule, the glass's valence edge passes over one filled level for every 20 anions, which in oxides usually puts it 0.2 to 0.7 eV under the highest, and with nitrogen can put it further. Its conduction edge passes over up to as many empty levels that are spread over fewer than ten atoms.", "run_times": ["r²SCAN and HSE06 on the channel's crystal (4 atoms): 11 s on 16 vCPUs (Intel Xeon).", "melt, quench and vibrations of the glass with PET-MAD, 6 runs (96 atoms): 2,368 to 2,606 s each on 4 vCPUs (AMD EPYC).", "r²SCAN relaxation of the glass in the DFT code, 6 runs (96 atoms): 243 to 528 s each on 16 vCPUs (AMD EPYC).", "levels of the glass in the DFT code, once with HSE06 and twice with dielectric-dependent PBE0, 6 runs (96 atoms): 219 to 619 s each on 16 vCPUs (AMD EPYC, Intel Xeon).", "melt and quench of the insulator on the channel with PET-MAD, 10 runs (286 atoms): 1,297 to 4,021 s each on 16 vCPUs (AMD EPYC).", "r²SCAN relaxation of the stack in the DFT code, 10 runs (376 atoms): 356 to 1,114 s each on 16 vCPUs (AMD EPYC, Intel Xeon)."]}